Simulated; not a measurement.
{"formula": "NiZn3", "space_group": "Pm-3m", "property": "plasma frequency and Fermi velocity", "method": {"name": "r²SCAN", "program": "The DFT code and BoltzTraP2 26.3.1", "known_error": "In our tests on 28 metals, its plasma frequencies missed the measured ones by 13% in the median and were mostly too high, most of all in the magnets Fe and FeSn, at 1.7 and 2.6 times the measured."}, "notes": ["BoltzTraP2 interpolated the bands from 168 irreducible k-points. The sums over the Fermi surface are at 300 K, without spin–orbit coupling. The plasma frequency is Drude's, unscreened. All electrons are taken to have one mean free path λ, which isn't calculated. Correlations that make electrons heavier are left out."], "structure": {"cell": {"a": 3.69}, "sites": [["Ni", "1a", 0, 0, 0], ["Zn", "3c", 0, 0.5, 0.5]], "relaxed_in": "r²SCAN", "starting_structure": "a calculated one from the Alexandria database"}, "values": {"plasma_frequency_eV": 8.36, "rms_fermi_velocity_1e5_m_per_s": 10.0, "resistivity_times_mean_free_path_1e-16_ohm_m2": 7.12}, "ground_state": {"method": "r²SCAN", "program": "dft", "energy_above_hull_meV_per_atom": 43, "magnetic_order": "none"}, "notes_on_the_results": {"notes": ["On their own k-mesh, these sums have 0.34 states per eV and atom at the Fermi level.", "The remaining notes are on the crystal's structure and ground state.", "Another structure of this formula, one from the Materials Project in space group I4/mmm, lies 10 meV per atom below the crystal."]}, "run_times": {"this_property": ["r²SCAN single point with band energies, 3 runs (4 atoms, 864 k-points): from 5 s (bands at 70 k-points) to 8 s (bands at 320 k-points) on 4 vCPUs (AMD EPYC), summing to 20 s.", "BoltzTraP2, band interpolation and Boltzmann transport, 2 runs (4 atoms, 3 bands): 7 s (70 irreducible k-points) and 7 s (168 irreducible k-points) on 4 vCPUs (Intel Xeon).", "Together these used 2.3 vCPU-minutes."]}}